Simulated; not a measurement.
{"formula": "PNF2", "space_group": "Cmc2_1", "property": "point defect", "of": {"defect": "N vacancy"}, "method": {"name": "r²SCAN+rVV10 supercell at one k-point, searched from several starting structures in PBEsol, corrected for its size, and set against HSE06's band edges", "program": "VASP 6.6.1, with our DFT code for the band edges and the permittivity, and pydefect 0.10.1 for the correction", "known_error": "Seven anion vacancies' levels were 0.6 eV from measured ones on average; formation energies were 0.5 eV off for Schottky and Frenkel pairs, nearly all in halides, and a like calculation of neutral oxygen vacancies was 0.8 eV off."}, "notes": ["Charges from +3 to −1 were calculated, in a supercell of 64 atoms whose images lie 9.8 Å apart. There, at one mean-value k-point, away from Γ, VASP relaxed 13 defect structures with PBEsol, and then, with r²SCAN+rVV10, the best at each charge that the defect held. A relaxation stops, often at its first step in the second functional, once it is predicted to gain under 4 meV more in the first or 8 meV in the second, and that gain is counted. One that runs out of steps may have up to 50 meV left. The size correction (after Kumagai and Oba) uses a static permittivity of 2.6 to 4.9 by axis.", "The remaining notes are on the crystal's structure and ground state.", "The gap of a halide in r²SCAN+rVV10 is typically 25 to 35% too narrow, by our tests."], "caution": "Some of these results are doubtful; see the notes after them.", "structure": {"cell": {"a": 8.373, "b": 5.143, "c": 4.907}, "sites": [["P", "4a", 0, 0.144, 0], ["N", "4a", 0, 0.0999, 0.3135], ["F", "8b", 0.1399, 0.3279, 0.9304]], "relaxed_in": "r²SCAN+rVV10", "starting_structure": "a calculated one from the Materials Project"}, "values": {"host_band_gap_eV": 7.66, "stable_charges": null, "transition_levels": [{"charges": "+1/0", "above_valence_band_eV": 3.21, "below_conduction_band_eV": 4.45}, {"charges": "0/-1", "above_valence_band_eV": 3.88, "below_conduction_band_eV": 3.78}], "formation_energy_with_fermi_level_at_valence_band_top_eV": {"+1": -1.01, "0": 2.2, "-1": 6.08}, "formation_energy_with_fermi_level_in_mid_gap_eV": 2.2, "growth_for_these_energies": {"favours_the_defect": "most", "chemical_potentials_from_elements_at_0_K_eV": {"N": -1.07}, "in_equilibrium_with": ["elemental P", "solid PF₅ from the Materials Project"]}, "opposite_growth": {"chemical_potentials_from_elements_at_0_K_eV": {"N": -1.03}, "in_equilibrium_with": ["N₂ gas at 1000 K and 1 bar"], "adds_to_formation_energy_eV": 0.04}, "unpaired_electrons": {"+1": 0, "0": 1, "-1": 0}, "capture_of_a_carrier": {"charge_before": -1, "captures": "hole", "zero_phonon_line_eV": 3.88, "relaxation_energy_eV": 1.33, "mean_phonon_energy_meV": 67, "huang_rhys_factor": null, "classical_barrier_to_nonradiative_capture_eV": 1.22, "emission_peak_if_radiative_eV": 2.55, "emission_width_at_300_K_eV": 0.76}}, "ground_state": {"method": "r²SCAN+rVV10", "program": "our DFT code", "energy_above_hull_meV_per_atom": 0, "magnetic_order": "none"}, "notes_on_the_results": {"notes": ["Aligned by the mean electrostatic potential, HSE06's valence-band top lies 0.71 eV below r²SCAN+rVV10's, and its conduction-band bottom 0.42 eV above r²SCAN+rVV10's, whose gap is 6.52 eV with the supercell's settings. Unless it is said below, a deep level stays put while those edges move, so its depth changes by that edge's shift.", "At a charge of +1, its 2 nearest P (at first 1.55 Å away) move about 0.2 Å inwards. At a charge of 0, with one unpaired electron and 62% of the atoms' spin on two P, its 2 nearest P (at first 1.55 Å away) move about 0.15 Å inwards. At a charge of −1, its 2 nearest P (at first 1.55 Å away) move about 0.05 Å outwards.", "At a charge of −1 the defect can capture a hole from the valence-band top, which frees 3.88 eV. The atoms then move, by 10.8 amu^½ Å in mass-weighted distance, and give 1.33 eV to phonons, so the emission peaks at 2.55 eV. Of that relaxation, 0.30 eV is the correction for the cell's size, mostly for the ions' polarisation beyond it. The motion and its forces are only those within the cell. By the forces that set off that motion, the phonons' mean energy is 67 meV, and so the Huang–Rhys factor is 20. That makes the band 0.70 eV wide at half its height in the cold, and 0.76 eV at 300 K. The two states' parabolas cross 1.2 eV up, which is the classical barrier to capture without light. Any error in HSE06's gap passes into these energies. Stiff modes rule the phonons' mean energy, and far softer ones the atoms' motion, so that Huang–Rhys factor can't be trusted. The hole is taken from its band's edge, though by this method it first traps itself in this crystal, by 0.67 eV, which would lower the zero-phonon line by as much. In our tests in GaN, this method's emission peaks were 0.15 to 0.9 eV too low.", "A separate search, for the crystal's doping limits, found this defect lower, with a formation energy at the valence-band top of 13.30 eV at a charge of −2 and 20.52 eV at −3. So which charges are stable isn't settled, nor is any level or energy that this undercuts. With the Fermi level at the conduction-band bottom, F on N's site and a distant vacancy of F together cost 2.3 eV less, so there this vacancy may turn into such a pair.", "These numbers aren't settled, and are only for information. The charges that came out stable are +1, 0 and −1.", "With the Fermi level at the valence-band top, the formation energy is 1.75 eV at a charge of +3. By these runs that charge is never stable, and in a larger cell the defect may not keep it.", "F₂ and N₂ are taken as no richer than at 1000 K and 1 bar, and all else is at 0 K. With the Fermi level less than 1.01 eV above the valence-band top, or less than 1.58 eV below the conduction-band bottom, its energy is below zero, so it would form until it had pushed the Fermi level back.", "HSE06 often makes so wide a gap too narrow, by a few tenths of an eV or, in the widest, by over 2 eV, so levels may lie further from one edge or both than is given, and one just inside the true gap may be missed. The edges' error also passes into the formation energies of charged states, and of those with a shallow or localised carrier."]}, "run_times": {"this_property": ["Our DFT code, r²SCAN single point, 2 runs (8 atoms): 6 s (96 k-points) and 10 s (392 k-points) on 4 vCPUs (AMD EPYC).", "Our DFT code, r²SCAN single point with band energies, 2 runs (8 atoms, 96 k-points): 6 s (bands at 12 k-points) and 12 s (bands at 113 k-points) on 4 vCPUs (AMD EPYC).", "Our DFT code, HSE06 single point with band energies (8 atoms, 64 k-points, bands at 3 k-points): 26 s on 16 vCPUs (AMD EPYC).", "Our DFT code, r²SCAN single point with band energies (8 atoms, 180 k-points, bands at 4 k-points): 5 s on 4 vCPUs (AMD EPYC).", "Our DFT code, r²SCAN DFPT Γ-point phonons, permittivity and Born charges with their ground state (8 atoms, 96 k-points, further k-points of its own for the field's response): 13 s on 16 vCPUs (AMD EPYC).", "pydefect, finite-size charge corrections, 14 runs: 2 to 3 s each on 4 vCPUs, summing to 39 s.", "Its runs, timed or not, include those on the perfect crystal, and any on an element, but not those behind its hull of competing phases."]}}